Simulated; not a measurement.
{"formula": "CrFeAs", "space_group": "P-62m", "property": "magnetic ground state among collinear orders", "method": {"name": "r²SCAN", "program": "dft", "known_error": "On metals of V to Ni other than oxides and halides in our tests, it told rightly whether a magnet has a net moment or is an antiferromagnet in 82 of 96, made strong magnets' net moments 14% too large on average, and gave moments to 13 of 22 that have no magnetic order. Its competing phases and elements may have used any of our builds. Put on one zero, their energies agreed within 0.13 meV per atom in nine of ten, but about one magnetic run in fifty ended in another state."}, "notes": ["The moments are spins alone, and a site's is that within a sphere whose radius is about 0.4 of its atom's shortest bond.", "A label such as As1 counts that element's sites, in the structure's order.", "The polarisation is averaged over about 0.1 eV.", "Moments that are too large can reverse the polarisation's sign, as they do in iron.", "r²SCAN puts the magnetic metals Cr, Fe and Co too low in energy beside many of their compounds, so one that has been made can seem unstable, most of all where that element is among its competing phases.", "In our tests r²SCAN made most magnetic metals' net moments too large, a few by over half. A weak moment can be several times too large, and even a large one may not be real.", "r²SCAN's large moments on Cr made several metals' volumes over 5% too large in our tests."], "caution": "Some of these results are doubtful; see the notes after them.", "values": {"magnetic_order": "ferrimagnetic", "kind_of_order_is_decided_in_this_method": true, "net_moment_μB_per_formula_unit": 1.14, "magnetisation_T": 0.31, "site_moments_μB": {"Cr": 3.45, "Fe": -2.59, "As1": -0.08, "As2": -0.09}, "spin_polarisation_at_fermi_level_percent": 60, "list_of_orders": [{"order": "the ground state's order (spins opposed in none of the Fe–Fe pairs at 2.58 Å and all of the Cr–Fe pairs at 2.90 Å)", "energy_meV_per_magnetic_atom": -218}, {"order": "spins opposed in none of the Fe–Fe pairs at 2.58 Å and 2/3 of the Cr–Fe pairs at 2.90 Å", "energy_meV_per_magnetic_atom": -124}, {"order": "spins opposed in 2/3 of the Fe–Fe pairs at 2.58 Å and all of the Cr–Fe pairs at 2.90 Å", "energy_meV_per_magnetic_atom": -94}, {"order": "parallel spins", "energy_meV_per_magnetic_atom": 0}]}, "measured": ["Measured: ordered moment 0.89 μB (single crystal, for Cr, 2.5 K, single-crystal neutron diffraction).", "Measured: ordered moment 0.1 μB (hexagonal Fe2P type, powder, for Fe, 4.2 K, Moessbauer spectroscopy)."], "structure": {"cell": {"a": 6.218, "c": 3.903}, "sites": [["Cr", "3f", 0.4155, 0, 0], ["Fe", "3g", 0.7601, 0, 0.5], ["As", "1a", 0, 0, 0], ["As", "2d", "1/3", "2/3", 0.5]], "relaxed_in": "r²SCAN", "starting_structure": "a calculated one from the Materials Project"}, "ground_state": {"method": "r²SCAN", "program": "dft", "energy_above_hull_meV_per_atom": 127}, "notes_on_the_results": {"notes": ["By their coarse meshes of k-points, the list's energies can be several meV off.", "Another structure of this formula, one built by analogy with a form of CrFeP, in space group Pnma, lies 15 meV per atom below the crystal.", "Spins are parallel out to 2.58 Å, and opposed in all of the Cr–Fe pairs at 2.90 Å and in all at 2.98 Å.", "This is the lowest state found from 28 collinear starts. The list's distances and energies, per Cr or Fe atom, are from rougher runs with fewer k-points, on one structure close to the final one. With the two compared states relaxed and with the full k-points, this state lies 109 meV per Cr or Fe atom below parallel spins. The list leaves out further states, from −93 up."]}}